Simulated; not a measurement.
{"material": "amorphous SiO₂/largely crystalline HfO₂ with an oxide layer of 50% Rb and 50% Zr", "family": "dipole layers between amorphous silica and largely crystalline hafnia", "design": {"dopant": "Rb", "codopant": "Zr", "share": 50}, "added_cations_1e14_per_cm2": {"Rb": 3.63, "Zr": 3.63}, "method": "Learned potentials made this structure. NEP89 quenched the two films, and PET-MAD relaxed them, and then, with every mass set to 25 u, melted the middle of the stack at 5000 K, held it at 3200 K for 4.5 ps, cooled it to 1400 K in 9 ps and then to 100 K, and relaxed it. r²SCAN at 500 eV (PAW, Γ point, dipole correction) then relaxed it for up to 12 steps, towards 0.12 eV/Å. Atoms tagged 0 stayed where the potentials put them, and those tagged 2 moved as one body. The undoped stacks' and crystalline oxides' values were calculated beforehand in the DFT code, with the same PAW files. A threshold shift is the vacuum step of a blank, which is the same stack with a layer of HfO₂, less this stack's.", "check_against_measurements": "This method missed its check: for six elements, differences between mean shifts were 0.32 V off, where 0.25 was allowed and predicting no change gives 0.44. That supports a large change's direction, and not its size. The other quantities are unchecked. No measured shift was compared for Rb. No measured shift was compared for Zr.", "limits": "There is no silicon channel, gate metal or fixed charge, and the layer was put at the interface by hand. The potentials have no explicit long-range electrostatics. PET-MAD's energies favour large dipoles more than r²SCAN's do, so it probably exaggerates differences between layers. The slab's free faces can set its gap. The melt's height is fixed by an assumed volume for each oxide, which the added thickness mostly repeats.", "note": "This is one small glass. Its step scatters from glass to glass by 0.6 to 1.2 V, depending on the layer, so only the mean of many is a prediction. A state's shares are as the DFT code divides it among the atoms, and another division would give other shares.", "zero_of_the_shifts": "The blank only adds HfO₂ to HfO₂, which should shift nothing, yet its vacuum step lies 0.26 ± 0.05 V from that of the stack with no layer, for an unknown cause. So the zero of these shifts is unsure by about that much, and those from the blank were mostly more negative than the measured ones.", "threshold_shift_of_all_cells_V": {"mean": -1.13, "standard_error": 0.084, "cells": 127, "mean_from_the_stack_with_no_layer": -0.869}, "r2SCAN": {"vacuum_step_hafnia_less_silica_eV": -0.184, "slab_gap_eV": 3.864, "highest_filled_state_shares": {"Si": 0.0, "O": 0.95, "Hf": 0.05, "Rb": 0.0, "Zr": 0.0}, "lowest_empty_state_shares": {"Si": 0.02, "O": 0.33, "Hf": 0.01, "Rb": 0.02, "Zr": 0.63}, "threshold_shift_V": -1.324, "largest_force_left_eV_per_angstrom": 0.811, "dopants": {"Rb": {"effective_coordination_number": 6.67, "oxygen_bond_angstrom": 2.928, "share_of_its_oxygens_on_Si": 0.35, "share_of_its_oxygens_on_Hf": 0.65}, "Zr": {"effective_coordination_number": 4.33, "oxygen_bond_angstrom": 2.04, "share_of_its_oxygens_on_Si": 0.53, "share_of_its_oxygens_on_Hf": 0.4}}, "Si_O_Si_bridges": 45, "oxygens_on_one_Si": 7, "O_O_bonds": 0}, "structure_from_the_learned_potentials": {"cell_angstrom": [10.5, 10.5, 29.0], "elements": "Si O O O O O O Si O Si O O Si O Si Si O O O O O O O Si O Si Si Si O Si O O Si O Si O O O Si Si O O O O O O Si Si O O O O O O Si Si O O O O O Si Si O O O O Si O Si O Si O Hf Hf O Hf Hf Hf O O Hf Hf O O Hf Hf O Hf O O O O O O O Hf O Hf Hf O O O Hf O O O O O O Hf O O Hf O O O Hf O O O Hf O O O Hf O Hf O O O O O O O Hf Hf O Hf Hf O O O O O O Rb Rb O O Rb Zr Zr Rb O Zr Zr O O O O O", "tags": "000101010101000101100110101010011100000101101001111000110010110010111110122221212221221211212122211112212211221111111222222112211121212112212111111111111111111111", "positions_angstrom": [[4.192, 7.309, 6.232], [10.113, 2.678, 6.908], [5.676, 0.878, 5.11], [4.761, 3.142, 10.574], [7.445, 2.252, 6.615], [0.459, 7.509, 12.94], [2.158, 2.069, 6.386], [1.704, 8.305, 12.267], [2.629, 6.923, 6.004], [1.266, 4.456, 11.327], [1.363, 6.406, 8.332], [2.171, 7.581, 10.867], [7.486, 5.762, 8.566], [6.693, 7.176, 8.453], [5.198, 10.013, 5.929], [8.206, 0.331, 9.691], [8.448, 8.192, 6.365], [6.08, 7.583, 14.188], [8.674, 8.353, 14.006], [10.499, 6.681, 5.964], [5.989, 3.708, 5.242], [5.632, 5.155, 11.949], [0.135, 8.398, 9.732], [3.377, 1.341, 7.182], [0.677, 0.686, 9.671], [1.363, 6.176, 6.704], [0.17, 9.872, 10.442], [5.959, 2.256, 5.992], [2.881, 4.779, 11.215], [1.162, 3.162, 7.068], [6.44, 9.789, 6.95], [3.852, 8.318, 16.185], [1.032, 6.995, 9.813], [9.2, 10.418, 10.929], [8.837, 1.728, 7.212], [5.156, 6.067, 5.872], [8.263, 9.516, 8.768], [6.666, 4.734, 7.612], [5.213, 7.354, 9.07], [7.289, 5.276, 11.744], [4.788, 8.552, 5.325], [4.761, 0.502, 11.707], [4.699, 5.926, 9.71], [4.737, 2.256, 7.092], [6.723, 0.441, 10.275], [1.644, 3.34, 8.623], [6.424, 5.077, 6.018], [5.79, 9.879, 11.08], [6.676, 9.3, 12.34], [4.14, 2.754, 13.097], [7.584, 5.21, 10.104], [8.926, 6.031, 7.882], [8.643, 1.626, 8.82], [3.774, 10.405, 6.598], [4.133, 2.038, 11.649], [7.273, 8.0, 13.172], [4.245, 7.67, 7.829], [7.83, 5.786, 5.517], [5.249, 8.625, 10.166], [1.404, 4.589, 6.381], [4.173, 6.909, 19.852], [9.989, 7.32, 14.253], [8.938, 6.659, 6.372], [8.978, 0.225, 6.6], [0.695, 3.005, 10.736], [2.813, 1.052, 8.679], [7.634, 6.834, 12.123], [1.766, 1.955, 9.625], [2.611, 1.746, 11.11], [4.486, 4.757, 10.848], [2.947, 8.498, 13.238], [8.029, 9.513, 7.158], [9.626, 2.029, 13.567], [9.561, 1.508, 23.464], [4.313, 9.341, 22.363], [0.814, 7.902, 23.887], [6.062, 1.506, 23.464], [0.767, 5.835, 16.881], [9.561, 6.757, 23.463], [4.256, 9.611, 20.252], [2.563, 8.225, 22.07], [7.811, 9.344, 22.366], [2.562, 6.754, 23.46], [4.162, 4.338, 20.022], [0.809, 5.462, 23.829], [0.812, 4.091, 22.361], [9.467, 5.786, 19.747], [7.807, 5.464, 23.836], [2.635, 0.459, 19.757], [0.793, 9.62, 20.313], [7.813, 2.656, 23.89], [0.808, 1.55, 20.131], [6.062, 2.977, 22.075], [9.973, 6.942, 17.995], [7.813, 7.905, 23.89], [4.311, 7.902, 23.889], [7.811, 4.094, 22.364], [0.46, 7.46, 15.552], [9.486, 0.422, 19.653], [6.075, 0.159, 19.711], [7.689, 6.646, 19.631], [2.562, 2.974, 22.069], [4.31, 2.653, 23.888], [4.255, 8.253, 18.215], [7.807, 0.215, 23.839], [9.55, 0.255, 21.879], [4.519, 1.566, 19.422], [3.936, 3.177, 16.172], [0.814, 2.653, 23.888], [2.558, 0.25, 21.878], [2.49, 5.761, 19.794], [6.076, 3.956, 18.161], [5.53, 6.678, 17.784], [4.075, 3.169, 18.244], [2.281, 4.464, 18.125], [3.451, 5.579, 14.559], [8.334, 3.424, 15.991], [0.813, 9.341, 22.362], [9.561, 8.229, 22.075], [6.057, 0.254, 21.878], [0.809, 0.212, 23.831], [4.312, 4.092, 22.362], [2.559, 5.5, 21.877], [7.851, 9.726, 20.26], [9.724, 1.943, 18.165], [6.062, 6.754, 23.463], [6.056, 5.503, 21.877], [5.925, 5.718, 19.472], [9.939, 4.52, 18.054], [9.903, 9.714, 18.155], [4.312, 0.211, 23.834], [0.46, 5.695, 10.642], [6.063, 8.227, 22.075], [2.41, 1.866, 18.174], [9.55, 5.504, 21.878], [8.082, 3.198, 18.158], [0.824, 2.993, 18.761], [9.562, 2.978, 22.075], [2.562, 1.505, 23.461], [0.779, 8.382, 18.753], [4.312, 5.46, 23.833], [0.872, 4.234, 15.546], [8.131, 4.127, 19.999], [0.831, 4.335, 20.281], [5.725, 9.56, 18.115], [8.029, 4.237, 12.725], [6.16, 4.976, 15.509], [6.908, 1.573, 13.58], [0.773, 6.898, 20.177], [9.289, 5.892, 14.483], [1.433, 10.42, 15.979], [0.763, 1.817, 12.583], [2.842, 3.598, 14.613], [7.795, 8.255, 17.028], [2.486, 9.511, 18.344], [4.066, 7.448, 14.53], [9.493, 3.897, 14.462], [0.996, 4.034, 12.897], [1.054, 9.805, 11.849], [1.885, 1.79, 14.107], [2.151, 6.941, 17.945], [7.492, 1.485, 19.048]]}, "structure_after_r2SCAN": {"cell_angstrom": [10.5, 10.5, 29.0], "elements": "Si O O O O O O Si O Si O O Si O Si Si O O O O O O O Si O Si Si Si O Si O O Si O Si O O O Si Si O O O O O O Si Si O O O O O O Si Si O O O O O Si Si O O O O Si O Si O Si O Hf Hf O Hf Hf Hf O O Hf Hf O O Hf Hf O Hf O O O O O O O Hf O Hf Hf O O O Hf O O O O O O Hf O O Hf O O O Hf O O O Hf O O O Hf O Hf O O O O O O O Hf Hf O Hf Hf O O O O O O Rb Rb O O Rb Zr Zr Rb O Zr Zr O O O O O", "tags": "000101010101000101100110101010011100000101101001111000110010110010111110122221212221221211212122211112212211221111111222222112211121212112212111111111111111111111", "positions_angstrom": [[4.192, 7.309, 6.232], [10.113, 2.678, 6.908], [5.676, 0.878, 5.11], [4.62, 3.126, 10.432], [7.445, 2.252, 6.615], [0.328, 7.528, 12.706], [2.158, 2.069, 6.386], [1.668, 8.259, 12.131], [2.629, 6.923, 6.004], [1.123, 4.398, 11.203], [1.363, 6.406, 8.332], [2.113, 7.529, 10.737], [7.486, 5.762, 8.566], [6.693, 7.176, 8.453], [5.198, 10.013, 5.929], [8.176, 0.339, 9.694], [8.448, 8.192, 6.365], [5.852, 7.488, 14.047], [8.482, 8.13, 13.839], [10.499, 6.681, 5.964], [5.989, 3.708, 5.242], [5.503, 5.07, 11.878], [0.029, 8.35, 9.658], [3.377, 1.341, 7.182], [0.639, 0.625, 9.523], [1.363, 6.176, 6.704], [0.135, 9.83, 10.33], [5.959, 2.256, 5.992], [2.739, 4.758, 11.091], [1.162, 3.162, 7.068], [6.44, 9.789, 6.95], [3.507, 8.764, 15.748], [0.928, 6.958, 9.772], [9.219, 10.443, 10.904], [8.837, 1.728, 7.212], [5.156, 6.067, 5.872], [8.263, 9.516, 8.768], [6.666, 4.734, 7.612], [5.213, 7.354, 9.07], [7.13, 5.33, 11.637], [4.788, 8.552, 5.325], [4.642, 0.528, 11.604], [4.661, 5.924, 9.669], [4.737, 2.256, 7.092], [6.687, 0.433, 10.238], [1.644, 3.34, 8.623], [6.424, 5.077, 6.018], [5.711, 9.922, 11.059], [6.528, 9.364, 12.365], [3.982, 2.82, 12.969], [7.54, 5.139, 10.059], [8.926, 6.031, 7.882], [8.643, 1.626, 8.82], [3.774, 10.405, 6.598], [4.023, 2.053, 11.559], [7.032, 7.966, 13.051], [4.245, 7.67, 7.829], [7.83, 5.786, 5.517], [5.219, 8.637, 10.142], [1.404, 4.589, 6.381], [3.867, 6.999, 19.323], [9.951, 7.389, 14.084], [8.938, 6.659, 6.372], [8.978, 0.225, 6.6], [0.525, 2.957, 10.588], [2.813, 1.052, 8.679], [7.315, 6.929, 11.854], [1.708, 1.924, 9.566], [2.488, 1.768, 11.043], [4.356, 4.723, 10.75], [2.944, 8.34, 13.055], [8.029, 9.513, 7.158], [9.403, 1.937, 13.373], [9.222, 1.573, 22.85], [3.974, 9.407, 21.75], [0.476, 7.968, 23.274], [5.723, 1.572, 22.851], [0.57, 5.82, 16.25], [9.222, 6.823, 22.849], [3.926, 9.654, 19.618], [2.224, 8.29, 21.457], [7.472, 9.41, 21.753], [2.224, 6.819, 22.846], [3.838, 4.434, 19.472], [0.47, 5.527, 23.216], [0.473, 4.156, 21.748], [9.167, 5.819, 19.144], [7.468, 5.529, 23.223], [2.258, 0.554, 19.178], [0.413, 9.686, 19.679], [7.474, 2.722, 23.277], [0.473, 1.639, 19.51], [5.724, 3.042, 21.461], [9.739, 6.892, 17.382], [7.474, 7.971, 23.277], [3.973, 7.968, 23.275], [7.472, 4.159, 21.751], [0.423, 7.852, 15.29], [9.183, 0.438, 19.063], [5.746, 0.232, 19.132], [7.347, 6.642, 18.912], [2.223, 3.04, 21.456], [3.971, 2.718, 23.275], [3.885, 8.422, 17.755], [7.468, 0.28, 23.225], [9.211, 0.32, 21.266], [4.159, 1.63, 18.931], [3.815, 3.02, 15.753], [0.476, 2.718, 23.274], [2.219, 0.315, 21.264], [2.161, 5.852, 19.211], [5.734, 4.069, 17.628], [5.02, 6.758, 17.092], [3.76, 3.218, 17.782], [2.002, 4.538, 17.545], [2.677, 5.624, 14.75], [7.865, 3.348, 15.567], [0.474, 9.406, 21.749], [9.222, 8.294, 21.462], [5.718, 0.319, 21.265], [0.47, 0.277, 23.218], [3.973, 4.157, 21.748], [2.22, 5.565, 21.264], [7.514, 9.798, 19.639], [9.349, 1.968, 17.62], [5.724, 6.82, 22.85], [5.717, 5.568, 21.263], [5.536, 5.817, 18.842], [9.556, 4.548, 17.464], [9.528, 9.731, 17.548], [3.974, 0.277, 23.221], [0.317, 5.657, 10.555], [5.724, 8.293, 21.462], [2.088, 1.934, 17.597], [9.211, 5.569, 21.264], [7.722, 3.272, 17.671], [0.472, 3.06, 18.097], [9.223, 3.044, 21.462], [2.223, 1.57, 22.848], [0.447, 8.415, 18.1], [3.973, 5.526, 23.22], [0.578, 3.745, 15.423], [7.82, 4.167, 19.488], [0.493, 4.406, 19.638], [5.412, 9.688, 17.486], [7.968, 4.494, 12.712], [5.768, 4.743, 14.817], [5.819, 0.868, 15.163], [0.442, 6.987, 19.582], [9.741, 5.828, 14.568], [0.76, 10.62, 15.626], [0.51, 1.69, 12.33], [2.484, 3.51, 14.414], [7.463, 8.163, 16.616], [2.117, 9.613, 17.784], [3.814, 7.35, 14.57], [9.234, 3.743, 14.235], [0.83, 3.968, 12.748], [1.063, 9.776, 11.704], [1.72, 1.667, 13.76], [1.915, 7.021, 17.404], [7.042, 1.542, 18.349]]}, "run_times": ["melt and quench of 2 cells with the learned potential PET-MAD, 64 runs (162 atoms): 2,123 to 4,220 s each on 4 vCPUs (AMD EPYC, Intel Xeon).", "r²SCAN relaxation, 127 runs (162 atoms): 100 to 1,238 s each on 16 vCPUs (AMD EPYC, Intel Xeon).", "HSE06 single point, 4 runs (162 atoms): 411 to 592 s each on 16 vCPUs (AMD EPYC)."]}